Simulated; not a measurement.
{"formula": "V2MoSe6", "space_group": "C2/m", "property": "magnetic ground state among collinear orders", "method": {"name": "r²SCAN+rVV10", "program": "dft", "known_error": "On metals of V to Ni other than oxides and halides in our tests, it told rightly whether a magnet has a net moment or is an antiferromagnet in 82 of 96, made strong magnets' net moments 14% too large on average, and gave moments to 13 of 22 that have no magnetic order. Its competing phases and elements may have used any of our builds. Put on one zero, their energies agreed within 0.13 meV per atom in nine of ten, but about one magnetic run in fifty ended in another state."}, "notes": ["The moments are spins alone, and a site's is that within a sphere whose radius is about 0.4 of its atom's shortest bond.", "A label such as Se1 counts that element's sites, in the structure's order.", "Plain r²SCAN's moments in the antiferromagnetic metals that we tested were about right where the measured ones are large, but 1 to 2 μB too high where those are about 2 μB or less. Plain r²SCAN also gives moments, small or large, to many metals that have no magnetic order."], "caution": "Some of these results are doubtful; see the notes after them.", "structure": {"cell": {"a": 16.064, "b": 3.321, "c": 7.506, "beta": 112.16}, "sites": [["V", "4i", 0.3472, 0, 0.6965], ["Mo", "2a", 0, 0, 0], ["Se", "4i", 0.1695, 0, 0.0803], ["Se", "4i", 0.1728, 0, 0.5663], ["Se", "4i", 0.4964, 0, 0.2551]], "relaxed_in": "r²SCAN+rVV10", "starting_structure": "a calculated one from the Alexandria database"}, "values": {"magnetic_order": "antiferromagnetic", "kind_of_order_is_decided_in_this_method": true, "net_moment_μB_per_formula_unit": 0.0, "site_moments_μB": {"V": [0.84, -0.84], "Se1": [0.05, -0.05], "Se2": [0.03, -0.03]}, "list_of_orders": [{"order": "the ground state's order (spins opposed in none of the V–V pairs at 3.32 Å, all at 3.78 Å, all at 6.61 Å and half at 6.64 Å)", "energy_meV_per_magnetic_atom": -23}, {"order": "spins opposed in none of the V–V pairs at 3.32 Å, all at 3.78 Å, none at 6.61 Å and none at 6.64 Å", "energy_meV_per_magnetic_atom": -23}, {"order": "spins opposed in all of the Mo–V pairs at 3.12 Å, none of the V–V pairs at 3.32 Å, none at 3.78 Å, all at 6.61 Å and half at 6.64 Å (0.5 μB on V and 0.2 μB on Mo)", "energy_meV_per_magnetic_atom": -2.7}, {"order": "parallel spins (0.5 μB on V and 0.2 μB on Mo)", "energy_meV_per_magnetic_atom": 0}]}, "ground_state": {"method": "r²SCAN+rVV10", "program": "dft", "energy_above_hull_meV_per_atom": 85}, "notes_on_the_results": {"notes": ["By their coarse meshes of k-points, the list's energies can be several meV off.", "Spins are parallel out to 3.32 Å, and opposed in all of the V–V pairs at 3.78 Å and in all at 5.29 Å. The spins form alternating (100) layers, 2.9 to 4.5 Å apart.", "This is the lowest state found from 20 collinear starts. The list's distances and energies, per V, are from rougher runs with fewer k-points, on one structure close to the final one. With the two compared states relaxed and with the full k-points, this state lies 17.9 meV per V below the state without moments. The list leaves out further states, from +10.6 up.", "The ground state's bands, in r²SCAN+rVV10, touch or overlap only slightly, and that functional can close a real gap."]}}